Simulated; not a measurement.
{"formula": "MgAg6Al2", "space_group": "P4_2/mnm", "property": "relaxed structure and formation energy", "method": {"name": "r²SCAN", "program": "dft", "known_error": "On alloys and other crystals with few anions or none in our tests, it missed measured formation enthalpies by 0.05 eV per atom and volumes by 1.5% on average. Its competing phases and elements may have used any of our builds. Put on one zero, their energies agreed within 0.13 meV per atom in nine of ten, but about one magnetic run in fifty ended in another state."}, "notes": ["A learned potential took the relaxation's first steps, and DFT finished it. No distortion of lower symmetry was looked for, except any that an order of spins or orbitals brings, so the crystal may be unstable against one.", "The hull is built from a list of measured and predicted phases of these elements, in the same method. Most of those were relaxed by a learned potential and then loosely by DFT, which in a few left the potential's cell as it was.", "In our tests the cohesive energies of 22 transition metals missed by 0.4 eV per atom on average, and a compound carries its elements' errors in proportion.", "The states at the Fermi level are averaged over about 0.1 eV.", "A label such as Ag1 counts that element's sites, in the structure's order.", "The formation energy is relative to hcp Mg, fcc Ag and fcc Al.", "Our list of phases has no other structure of this formula, so none was compared."], "structure": {"cell": {"a": 8.4, "c": 4.287}, "sites": [["Mg", "2a", 0, 0, 0], ["Ag", "4f", 0.3531, 0.3531, 0], ["Ag", "8i", 0.0156, 0.3285, 0], ["Al", "4g", 0.3102, 0.6898, 0]], "relaxed_in": "r²SCAN", "before_relaxation": {"source": "a calculated one from the Alexandria database", "space_group": "P4_2/mnm", "cell": {"a": 8.517, "c": 4.29}, "sites": [["Mg", "2a", 0, 0, 0], ["Ag", "4f", 0.3537, 0.3537, 0], ["Ag", "8i", 0.0149, 0.3283, 0], ["Al", "4g", 0.3112, 0.6888, 0]]}}, "values": {"formation_energy_eV_per_atom": -0.074, "energy_above_hull_meV_per_atom": 31, "cohesive_energy_eV_per_atom": 2.98, "band_gap_eV": 0.0, "states_at_fermi_level_per_eV_per_atom": 0.25, "unenhanced_sommerfeld_coefficient_mJ_per_K2_per_mol_of_atoms": 0.6, "density_g_per_cm3": 7.96, "volume_Å3_per_atom": 16.81, "magnetic_order": "none", "dimensions_of_bonding": 3, "is_polar": false, "nearest_neighbours_Å": {"Ag–Al": 2.74, "Mg–Ag": 2.76}, "neighbours": {"Mg": "8 Ag at 2.76 Å and 4 Al at 3.11 Å [cuboctahedron]", "Ag1": "2 Mg at 2.76 Å, 6 Ag (2 at 2.84 and 4 at 2.96 Å) and 4 Al (2 at 2.85 and 2 at 2.89 Å) [cuboctahedron]", "Ag2": "3 Al (1 at 2.74 and 2 at 2.84 Å), 1 Mg at 2.76 Å and 8 Ag (1 at 2.84, 1 at 2.89 and 6 at 2.96 Å) [cuboctahedron]", "Al": "10 Ag at 2.74 to 2.89 Å and 2 Mg at 3.11 Å [cuboctahedron]"}, "lowest_mixture_of_other_formulas": [{"formula": "Ag4Al", "space_group": "P2_13", "share_of_atoms": 0.556, "formation_energy_eV_per_atom": -0.062, "structure_is_by_analogy": true}, {"formula": "MgAg2Al", "space_group": "Fm-3m", "share_of_atoms": 0.444, "formation_energy_eV_per_atom": -0.158, "structure_is_from": "the Materials Project"}], "energy_above_that_mixture_meV_per_atom": 31}, "notes_on_the_results": {"notes": ["The relaxed crystal is itself among the listed phases, one from Alexandria.", "No lower state came from starting with parallel or opposed spins."]}, "run_times": {"relaxation_and_ground_state": ["The learned potential PET-MAD, first guess at the structure, which DFT may not use (18 atoms): 13 s on 4 vCPUs (Intel Xeon).", "r²SCAN single point, 7 runs (18 atoms): from 13 s (108 k-points, light settings) to 25 s (300 k-points) on 4 vCPUs, summing to 2.2 min.", "r²SCAN single point, 5 runs (spin-polarised, light settings): from 12 s (18 atoms, 108 k-points) to 34 s (36 atoms, 64 k-points) on 16 vCPUs (AMD EPYC), summing to 2.0 min.", "r²SCAN relaxation (18 atoms, 160 k-points, 6 steps): 24 s on 16 vCPUs (AMD EPYC).", "r²SCAN single point with band energies (18 atoms, 160 k-points, bands at 103 k-points): 15 s on 16 vCPUs (AMD EPYC).", "Together these used 53 vCPU-minutes."]}}